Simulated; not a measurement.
{"formula": "YPt3Ga6", "space_group": "P2_1/m", "property": "electric field gradients and quadrupole couplings", "method": {"name": "r²SCAN", "program": "dft", "known_error": "These runs use's own PAW data, which differ from the ground state's."}, "notes": ["The gradients are for atoms at rest. Vzz is the tensor's principal value of largest size. A coupling is the size of eQVzz/h, for the isotope's tabulated quadrupole moment Q (Stone, IAEA, INDC(NDS)-0833, 2021). A site's number counts its element's sites in the structure's order.", "Spin–orbit coupling is left out, which can move the gradients at and beside Pt. In our tests it moved some heavy elements' by next to nothing, and Bi's in Bi₂Se₃ by over half."], "caution": "Some of these results are doubtful; see the notes after them.", "values": {"sites": {"Y": {"Vzz_1e21_V_per_m2": 3.51, "asymmetry": 0.32}, "Pt1": {"Vzz_1e21_V_per_m2": 8.23, "asymmetry": 0.36, "Vzz_axis": "at 66° to its shortest bond (to Ga)"}, "Pt2": {"Vzz_1e21_V_per_m2": 15.0, "asymmetry": 0.05, "Vzz_axis": "at 89° to its shortest bond (to Ga)"}, "Pt3": {"Vzz_1e21_V_per_m2": 6.5, "asymmetry": 0.68, "Vzz_axis": "towards a neighbouring Ga"}, "Ga1": {"Vzz_1e21_V_per_m2": 10.2, "asymmetry": 0.26, "isotope": "69Ga", "quadrupole_coupling_size_MHz": 42.2, "highest_NQR_line_MHz": 21.3}, "Ga2": {"Vzz_1e21_V_per_m2": -1.65, "asymmetry": 0.97, "isotope": "69Ga", "quadrupole_coupling_size_MHz": 6.84, "highest_NQR_line_MHz": 3.92}, "Ga3": {"Vzz_1e21_V_per_m2": 8.11, "asymmetry": 0.73, "isotope": "69Ga", "quadrupole_coupling_size_MHz": 33.5, "highest_NQR_line_MHz": 18.2}, "Ga4": {"Vzz_1e21_V_per_m2": 6.88, "asymmetry": 0.12, "isotope": "69Ga", "quadrupole_coupling_size_MHz": 28.4, "highest_NQR_line_MHz": 14.3}, "Ga5": {"Vzz_1e21_V_per_m2": -1.47, "asymmetry": 0.35, "isotope": "69Ga", "quadrupole_coupling_size_MHz": 6.08, "highest_NQR_line_MHz": 3.1}, "Ga6": {"Vzz_1e21_V_per_m2": 4.74, "asymmetry": 0.33, "isotope": "69Ga", "quadrupole_coupling_size_MHz": 19.6, "highest_NQR_line_MHz": 9.99}}}, "structure": {"cell": {"a": 8.676, "b": 4.255, "c": 9.493, "beta": 94.04}, "sites": [["Y", "2e", 0.0541, 0.25, 0.297], ["Pt", "2e", 0.1712, 0.25, 0.8861], ["Pt", "2e", 0.3924, 0.25, 0.1558], ["Pt", "2e", 0.7284, 0.25, 0.4888], ["Ga", "2e", 0.1697, 0.25, 0.6143], ["Ga", "2e", 0.4277, 0.25, 0.4294], ["Ga", "2e", 0.4638, 0.25, 0.904], ["Ga", "2e", 0.7104, 0.25, 0.7486], ["Ga", "2e", 0.6904, 0.25, 0.2199], ["Ga", "2e", 0.8953, 0.25, 0.9707]], "relaxed_in": "r²SCAN", "starting_structure": "a calculated one from the Alexandria database"}, "ground_state": {"method": "r²SCAN", "program": "dft", "energy_above_hull_meV_per_atom": 61, "magnetic_order": "none"}, "notes_on_the_results": {"notes": ["At Pt1, a coarser mesh of k-points changes the gradient by 6%.", "By Löwdin's projections in the DFT code, Pt1's d orbitals hold 8.98 electrons, and dxy + dx²−y² − (dxz + dyz)/2 − dz² is −0.05, with z along the axis of Vzz; Pt2's d orbitals hold 8.98 electrons, and dxy + dx²−y² − (dxz + dyz)/2 − dz² is −0.05, with z along the axis of Vzz; Pt3's d orbitals hold 8.96 electrons, and dxy + dx²−y² − (dxz + dyz)/2 − dz² is −0.04, with z along the axis of Vzz. These counts move charge from anions to cations, so they compare only between sites with like neighbours, and to about 0.03 electron. A positive imbalance makes Vzz more positive, but uneven p orbitals, which aren't counted, often outweigh it.", "The gradient at Pt1, Pt2 and Pt3 is what is left of large parts that cancel.", "At Y, Ga1, Ga2, Ga3, Ga4, Ga5 and Ga6, a coarser mesh of k-points may change the gradient by up to a quarter, or by 0.04 × 10²¹ V/m² where it is small.", "We haven't compared a gradient at Pt1, Pt2 and Pt3 with measurement, so the known error doesn't cover it.", "Where the asymmetry is near 1, Vzz's sign and axis say little.", "The remaining notes are on the crystal's structure and ground state.", "The crystal's relaxation moved far from the starting structure."]}, "run_times": {"this_property": ["r²SCAN single point with electric field gradients (20 atoms, 550 k-points): 28 s on 16 vCPUs (AMD EPYC).", "r²SCAN single point with electric field gradients on a coarser k-mesh as a check (20 atoms, 256 k-points): 2.5 min on 4 vCPUs (Intel Xeon).", "r²SCAN single point (20 atoms, 256 k-points): 56 s on 16 vCPUs (Intel Xeon).", "Together these used 33 vCPU-minutes."]}}